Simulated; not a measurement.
{"formula": "Ba3NbO6", "space_group": "P1", "property": "surface energy and band edges", "of": {"face": "(1 0 -1)", "terminations": ["half a plane of O, with O at 0.39 Å and O at 1.23 Å beneath it as cut", "half a plane of O, with O at 0.27 Å and O at 0.71 Å beneath it as cut"]}, "method": {"name": "r²SCAN on a slab", "program": "dft"}, "notes": ["Those differ slightly, which adds to the error of any difference between the runs, and can by itself fail a check.", "The cut leaves half of one plane on each side, and a face that ends in a whole plane can have very different values.", "The cut breaks 12.8 Ba–O (2.59 to 3.35 Å) and 2.7 Nb–O (1.90 to 2.15 Å) bonds per nm², for the two new faces together.", "The slab's two sides differ, so its energy and stress are their means, and any pair of numbers is in the order of the terminations.", "The slab is bare and stoichiometric. A learned potential (PET-OMat) chose its cut and starting positions, from which r²SCAN relaxed it, with its middle held.", "The remaining notes are on the crystal's structure and ground state.", "Where the moments lie on non-metals, the gap in r²SCAN can be far narrower than a hybrid functional's.", "r²SCAN can choose the wrong magnetic order, or give one to a crystal that really has none."], "caution": "The crystal's structure or ground state is in some doubt; see the notes after the results.", "structure": {"cell": {"a": 6.105, "b": 6.125, "c": 6.422, "alpha": 61.35, "beta": 61.5, "gamma": 61.22}, "sites": [["Ba", "1a", 0, 0, 0], ["Ba", "1a", 0.2155, 0.2688, 0.2811], ["Ba", "1a", 0.4578, 0.5027, 0.5597], ["Nb", "1a", 0.7297, 0.7628, 0.754], ["O", "1a", 0.4335, 0.9141, 0.6162], ["O", "1a", 0.4518, 0.6162, 0.1041], ["O", "1a", 0.5121, 0.0171, 0.9593], ["O", "1a", 0.8624, 0.4571, 0.6536], ["O", "1a", 0.9048, -0.0029, 0.4729], ["O", "1a", 0.9976, 0.594, 0.9234]], "relaxed_in": "r²SCAN", "starting_structure": "a calculated one from the Alexandria database", "slab": {"atoms": 120, "thickness_A": 19.2, "surface_cell": {"a": 8.93, "b": 12.25, "gamma": 89.3}}}, "values": {"mean_surface_energy_J_per_m2": null, "ionisation_energy_eV": null, "electron_affinity_eV": null}, "ground_state": {"method": "r²SCAN", "program": "dft", "energy_above_hull_meV_per_atom": 93, "magnetic_order": "ferromagnetic", "kind_of_order_is_decided_in_this_method": false}, "notes_on_the_results": {"notes": ["The slab, or the cell that it's set against, may not have kept the crystal's state of spins and orbitals, since the slab has under a quarter of that cell's gap. More than 3.5 Å below the face, neighbouring atoms move 0.7 Å against each other as the slab relaxes, so it may no longer be a piece of this crystal. So its figures are unreliable, and none is given as a value.", "The remaining notes are on the crystal's structure and ground state.", "The magnetic order is undecided, since the lowest states are too close to rank with confidence.", "The gap depends on the order: in r²SCAN and on the same k-points, another state, with opposed spins and no net moment, has a gap that is 0.05 eV wider."], "on_the_method": {"known_error": "None applies, since it gives no value."}}, "run_times": {"this_property": ["The learned potential PET-OMat, first guess at the structure, which DFT may not use (10 atoms): 11 s on 4 vCPUs (AMD EPYC).", "The learned potential PET-OMat, screening and relaxations of candidate slabs, 6 runs (at most 96 atoms): from 81 s (1 face) to 4.4 min (12 faces) on 16 vCPUs, summing to 13 min.", "r²SCAN single point, 35 runs (spin-polarised): from 9 s (20 atoms, 40 k-points) to 19 min (80 atoms, 54 k-points, cell with vacuum) on 16 vCPUs, summing to 2.4 h.", "r²SCAN single point, 3 runs (spin-polarised, cell with vacuum): from 13 min (100 atoms, 45 k-points) to 19 min (120 atoms, 35 k-points) on 32 vCPUs (AMD EPYC), summing to 47 min.", "r²SCAN single point, 3 runs (10 atoms, 80 k-points, spin-polarised): 24 to 27 s each on 4 vCPUs (AMD EPYC), summing to 75 s.", "r²SCAN relaxation in a fixed cell, 7 runs (spin-polarised, cell with vacuum): from 65 s (40 atoms, 6 k-points, 8 steps) to 21 min (100 atoms, 8 k-points, 25 steps) on 16 vCPUs (AMD EPYC), summing to 59 min.", "r²SCAN single point, 2 runs (spin-polarised): 4 s (20 atoms, 120 k-points) and 6 s (10 atoms, 1,323 k-points) on one H100 GPU.", "r²SCAN single point with band energies, 3 runs (spin-polarised, cell with vacuum): from 10 min (120 atoms, 12 k-points, bands at 17 k-points) to 12 min (60 atoms, 63 k-points, bands at 20 k-points) on 16 vCPUs (AMD EPYC), summing to 34 min.", "r²SCAN single point with band energies (10 atoms, 48 k-points, bands at 1 k-point, spin-polarised): 22 s on 4 vCPUs (AMD EPYC).", "HSE06 single point with band energies (10 atoms, 48 k-points, bands at 7 k-points, spin-polarised): 3.0 min on 16 vCPUs (AMD EPYC).", "HSE06 single point (40 atoms, 12 k-points, spin-polarised, cell with vacuum): 5.9 min on 16 vCPUs (AMD EPYC).", "r²SCAN single point, 2 runs (40 atoms, spin-polarised, cell with vacuum): 2.9 min (16 k-points) and 14 min (81 k-points) on 16 vCPUs (AMD EPYC).", "Together these used 99 vCPU-hours and 10 s of an H100.", "These runs were for 10 cuts of its faces together."]}}